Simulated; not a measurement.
{"formula": "Zr4TaZn3", "space_group": "P4/mmm", "property": "orbital make-up of the electronic states", "method": {"name": "r²SCAN, with Löwdin's projections of the states", "program": "our DFT code", "known_error": "In our tests on 61 crystals, our DFT code and VASP agreed within 0.05 eV on a centre and 1 point on a share nine times in ten, but another choice of orbitals often changes a share by 10 to 60% of itself, and typically moves a centre by 0.1 eV, or by 0.3 for an early metal's d and 0.7 for a metal's p."}, "notes": ["Our DFT code projects the states on free atoms' orbitals, made orthogonal by Löwdin's method, and our own script averages over energy, so counts and shares are approximate.", "A shell's centre is the mean energy of the middle 80% of its filled states, over all its element's atoms, and its marks are the means around their 10% and 90% points. Its count includes its share of the bonds, so a formally empty shell has one too.", "In our tests against measurement (in arXiv:1505.05245 and arXiv:2007.11150), r²SCAN put the d states of Zn and Cd 1.6 to 3.2 eV too high.", "Energies are from the Fermi level, and states are counted down to −17 eV. A shell may have gaps between its marks, so its centre is a mean and needn't be a level. Weight in a distant band can pull a mark far out, and the centre too.", "Densities of states are of both spins, and are converged to about 5%, except beside narrow peaks and in dips. Those at the Fermi level are averaged over about 0.1 eV, so beside a steep edge they take in its tail.", "The rest of the states lies in shells that aren't named, such as most elements' outer s, or in no orbital, as between the atoms. Most metals' empty p shells aren't projected on, so their neighbours' counts and shares take in part of that weight.", "These states are calculated without spin–orbit coupling, which would split Ta 5d.", "The remaining notes are on the crystal's structure and ground state.", "The magnetic orders were compared without spin–orbit coupling, which is strong on Ta, and can change which is lowest."], "caution": "The crystal's structure or ground state is in some doubt; see the notes after the results.", "structure": {"cell": {"a": 3.336, "c": 13.679}, "sites": [["Zr", "2g", 0, 0, 0.1324], ["Zr", "2g", 0, 0, 0.378], ["Ta", "1c", 0.5, 0.5, 0], ["Zn", "1d", 0.5, 0.5, 0.5], ["Zn", "2h", 0.5, 0.5, 0.2568]], "relaxed_in": "r²SCAN", "starting_structure": "a calculated one from the Alexandria database"}, "values": {"filled_shells": {"Zr 4d": {"electrons_per_atom": 3.4, "centre_eV": -1.61, "lower_mark_eV": -4.4, "upper_mark_eV": -0.3}, "Ta 5d": {"electrons_per_atom": 4.0, "centre_eV": -1.46, "lower_mark_eV": -3.0, "upper_mark_eV": -0.3}, "Zn 3d": {"electrons_per_atom": 9.9, "centre_eV": -7.2, "lower_mark_eV": -7.4, "upper_mark_eV": -7.0}}, "states_at_the_fermi_level_per_eV_per_atom": 0.68, "mean_states_per_eV_per_atom_in_ranges_from_the_fermi_level": {"−1.5 to 0 eV": 0.95, "−0.3 to 0 eV": 0.79, "0 to 0.3 eV": 0.64, "0 to 1.5 eV": 0.67}, "shares_at_the_fermi_level_percent": {"Zr 4d": 56, "Ta 5d": 21, "Zn 3d": 1, "the rest": 22}, "states_at_the_fermi_level_per_eV_per_atom_of_its_element": {"Zr 4d": 0.77, "Ta 5d": 1.15, "Zn 3d": 0.011}}, "ground_state": {"method": "r²SCAN", "program": "our DFT code", "energy_above_hull_meV_per_atom": 51, "magnetic_order": "antiferromagnetic"}, "notes_on_the_results": {"notes": ["Within 1.5 eV of the Fermi level the density of states, per eV and atom and averaged over about 0.1 eV, is highest (1.40) at −0.55 eV. It stays above half of that from −0.93 to −0.03 eV. Within 1.5 eV of the Fermi level it is lowest (0.48) at +1.10 eV.", "The remaining notes are on the crystal's structure and ground state.", "Only some starts reach its moments, and DFT often gives such a metal moments that the real one lacks, so this one's may not be real."]}, "run_times": {"this_property": ["Our DFT code, r²SCAN single point with density of states (16 atoms, 192 k-points, 980-point k-mesh for the density of states, spin-polarised): 39 s on 16 vCPUs (AMD EPYC)."]}}